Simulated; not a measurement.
{"formula": "Ni3Pt", "space_group": "I4/mmm", "property": "Bader charges", "method": {"name": "r²SCAN, with Bader's analysis of the density", "program": "our DFT code", "known_error": "In our tests on over 100 crystals, our DFT code's and VASP's mean charges of an element differed by 0.01 e in the median, and by about 0.3 e at most, in perchlorates, where our DFT code's match a calculation with all the electrons."}, "notes": ["A Bader charge is not an oxidation state: in a salt it's usually smaller, and in an alloy it also counts how the atoms share the space.", "Our own script averages the atoms' charges, and gives any maximum of the density on a bond between two like atoms of a non-metal or metalloid to those atoms.", "Electrons between the atoms, as in an electride, count as an atom's unless the density has a maximum there.", "The values leave out spin–orbit coupling.", "The remaining notes are on the crystal's structure and ground state.", "r²SCAN can give a metal moments that are too large, or that the real one lacks, and can choose the wrong order."], "structure": {"cell": {"a": 3.629, "c": 7.211}, "sites": [["Ni", "2a", 0, 0, 0], ["Ni", "4d", 0, 0.5, 0.25], ["Pt", "2b", 0, 0, 0.5]], "relaxed_in": "r²SCAN", "starting_structure": "a calculated one from the Materials Project"}, "values": {"mean_charges_e": {"Ni": 0.23, "Pt": -0.68}, "mean_basin_volumes_Å3": {"Ni": 10.3, "Pt": 16.7}}, "ground_state": {"method": "r²SCAN", "program": "our DFT code", "energy_above_hull_meV_per_atom": 0, "magnetic_order": "ferromagnetic"}, "run_times": {"this_property": ["Our DFT code, r²SCAN single point with Bader charges (4 atoms, 4,500 k-points, spin-polarised): 94 s on 4 vCPUs (AMD EPYC)."]}}